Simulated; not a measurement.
{"formula": "CrNbSe5", "space_group": "P2_1/m", "property": "relaxed structure and formation energy", "method": {"name": "r²SCAN+rVV10", "program": "dft", "known_error": "On layered crystals in our tests, it missed measured formation enthalpies by 0.08 eV per atom and volumes by 1.9% on average. Its competing phases and elements may have used any of our builds. Put on one zero, their energies agreed within 0.13 meV per atom in nine of ten, but about one magnetic run in fifty ended in another state."}, "notes": ["The hull is built from a list of measured and predicted phases of these elements, in the same method. Most of those were relaxed by a learned potential and then loosely by DFT, which in a few left the potential's cell as it was.", "In our tests the cohesive energies of 22 transition metals missed by 0.4 eV per atom on average, and a compound carries its elements' errors in proportion.", "The states at the Fermi level are averaged over about 0.1 eV.", "A label such as Se1 counts that element's sites, in the structure's order.", "The formation energy is relative to antiferromagnetic bcc Cr, bcc Nb and trigonal Se.", "Our list of phases has no other structure of this formula, so none was compared.", "Without a U, r²SCAN+rVV10 can turn an insulating sulfide or selenide with moments into a metal, as r²SCAN did GaV₄S₈ in our tests, though most such metals had no gap in HSE06 either.", "r²SCAN+rVV10 can give a metal moments that are too large, or that the real one lacks, and can choose the wrong order."], "caution": "Some of these results are doubtful; see the notes after them.", "structure": {"cell": {"a": 9.153, "b": 3.539, "c": 10.469, "beta": 116.8}, "sites": [["Cr", "2e", 0.0736, 0.25, 0.3949], ["Nb", "2e", 0.7645, 0.25, 0.8619], ["Se", "2e", 0.019, 0.25, 0.1347], ["Se", "2e", 0.1393, 0.25, 0.6513], ["Se", "2e", 0.3356, 0.25, 0.0041], ["Se", "2e", 0.4757, 0.25, 0.2579], ["Se", "2e", 0.7201, 0.25, 0.5856]], "relaxed_in": "r²SCAN+rVV10", "before_relaxation": {"source": "a calculated one from the Materials Project", "space_group": "P2_1/m", "cell": {"a": 9.337, "b": 3.56, "c": 10.532, "beta": 116.25}, "sites": [["Cr", "2e", 0.0714, 0.25, 0.3939], ["Nb", "2e", 0.7697, 0.25, 0.8629], ["Se", "2e", 0.0179, 0.25, 0.1343], ["Se", "2e", 0.1363, 0.25, 0.6488], ["Se", "2e", 0.3328, 0.25, 0.0052], ["Se", "2e", 0.466, 0.25, 0.2548], ["Se", "2e", 0.7271, 0.25, 0.588]]}}, "values": {"formation_energy_eV_per_atom": -0.767, "energy_above_hull_meV_per_atom": 0, "cohesive_energy_eV_per_atom": 4.2, "band_gap_eV": 0.0, "states_at_fermi_level_per_eV_per_atom": 0.23, "unenhanced_sommerfeld_coefficient_mJ_per_K2_per_mol_of_atoms": 0.55, "density_g_per_cm3": 5.92, "volume_Å3_per_atom": 21.62, "magnetic_order": "ferromagnetic", "kind_of_order_is_decided_in_this_method": false, "net_moment_μB_per_formula_unit": 2.86, "dimensions_of_bonding": 2, "is_polar": false, "nearest_neighbours_Å": {"Se–Se": 2.37, "Cr–Se": 2.47, "Nb–Se": 2.64}, "neighbours": {"Cr": "6 Se at 2.47 to 2.54 Å [CrSe₆ octahedron, angles 82 to 96°]", "Nb": "8 Se at 2.64 to 2.75 Å", "Se1": "1 Cr at 2.54 Å and 3 Nb (2 at 2.64 and 1 at 2.75 Å)", "Se2": "3 Cr (1 at 2.47 and 2 at 2.51 Å)", "Se3 and Se4": "1 Se at 2.37 Å and 2 Nb at 2.66 Å", "Se5": "2 Cr at 2.53 Å and 1 Nb at 2.73 Å"}, "shortest_distances_of_other_pairs_Å": {"Cr–Cr": 3.53, "Nb–Nb": 3.54}, "lowest_mixture_of_other_formulas": [{"formula": "NbSe3", "space_group": "P2_1/m", "share_of_atoms": 0.381, "formation_energy_eV_per_atom": -0.801, "structure_is_from": "the Materials Project"}, {"formula": "Cr2Se3", "space_group": "R-3", "share_of_atoms": 0.357, "formation_energy_eV_per_atom": -0.834, "structure_is_from": "the Materials Project"}, {"formula": "Nb2Se9", "space_group": "P-1", "share_of_atoms": 0.262, "formation_energy_eV_per_atom": -0.589, "structure_is_from": "the Materials Project"}], "energy_above_that_mixture_meV_per_atom": -10}, "notes_on_the_results": {"notes": ["DFT reaches this structure both by itself and after a learned potential has taken the relaxation's first steps. No distortion of lower symmetry was looked for, except any that an order of spins or orbitals brings, so the crystal may be unstable against one.", "Through its 6 Se, Cr shares edges with 4 Cr and 2 Nb, and a corner with 1 Nb. Through its 8 Se, Nb shares faces with 2 Nb, edges with 2 Cr and 2 Nb, and a corner with 1 Cr.", "The strongest bonds, judged by their lengths, form layers, and the shortest contact between those is Se–Se at 3.14 Å.", "The relaxed crystal is itself among the listed phases, one from the Materials Project, and the Materials Project or the COD lists a sample in its space group.", "The magnetic order is undecided, since the lowest states are too close to rank with confidence.", "It has no gap, as the valence and conduction bands overlap, by at least 0.46 eV."]}, "run_times": {"relaxation_and_ground_state": ["r²SCAN+rVV10 single point, 2 runs (14 atoms, spin-polarised): 19 s (32 k-points) and 25 s (36 k-points) on 4 vCPUs (AMD EPYC).", "r²SCAN+rVV10 single point, 14 runs (light settings): from 9 s (14 atoms, 160 k-points) to 69 s (56 atoms, 48 k-points, spin-polarised) on 16 vCPUs (AMD EPYC), summing to 5.6 min.", "r²SCAN+rVV10 relaxation, 10 runs (spin-polarised): from 28 s (14 atoms, 60 k-points, 6 steps) to 7.7 min (56 atoms, 36 k-points, 8 steps) on 16 vCPUs, summing to 22 min.", "r²SCAN+rVV10 single point with band energies, 3 runs (14 atoms, 384 k-points, spin-polarised): from 36 s (bands at 52 k-points) to 75 s (bands at 232 k-points) on 16 vCPUs (AMD EPYC), summing to 2.5 min.", "Together these used 8.1 vCPU-hours."]}}